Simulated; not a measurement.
{"formula": "TiNb2C3", "space_group": "C2/m", "property": "surface energy and work function", "of": {"face": "(0 1 0)", "termination": "TiNbC2, with Nb2C2 at 1.58 Å beneath it as cut"}, "method": {"name": "r²SCAN on a slab", "program": "dft", "known_error": "In our r²SCAN tests, work functions were 0.2 eV too low on average and up to 0.7 (37 faces of 16 crystals), and five elements' mean surface energies within 21% of measurement; compounds' are untested."}, "notes": ["The surface stress is rough: in our test on one face of a metal, it went from 0.8 to 1.9 N/m with the mesh and the thickness.", "The slab is bare and stoichiometric. A learned potential (PET-OMat) chose its cut and starting positions, from which r²SCAN relaxed it. A reconstruction may have been missed, and no other thickness was tried."], "values": {"surface_energy_J_per_m2": 3.42, "work_function_eV": 3.7, "tensile_surface_stress_averaged_over_directions_N_per_m": 0.6, "outer_atoms_move_out_from_slab_middle_A": {"Ti": -0.2, "Nb": -0.18, "C": -0.05}}, "structure": {"cell": {"a": 5.43, "b": 9.408, "c": 5.429, "beta": 109.45}, "sites": [["Ti", "4g", 0, 0.3332, 0], ["Nb", "2a", 0, 0, 0], ["Nb", "2d", 0, 0.5, 0.5], ["Nb", "4h", 0, 0.1685, 0.5], ["C", "4i", 0.2552, 0, 0.7534], ["C", "8j", 0.2494, 0.3314, 0.7545]], "relaxed_in": "r²SCAN", "starting_structure": "a calculated one from the Alexandria database", "slab": {"atoms": 36, "thickness_A": 14.1, "surface_cell": {"a": 5.43, "b": 5.43, "gamma": 70.5}}}, "ground_state": {"method": "r²SCAN", "program": "dft", "energy_above_hull_meV_per_atom": 0, "magnetic_order": "none"}, "notes_on_the_results": {"notes": ["The cut breaks 21.6 Ti–Nb (3.13 Å), 14.4 Nb–C (2.20 Å), 14.4 Nb–Nb (3.12 Å), 14.4 Ti–C (2.19 Å) and 7.2 Ti–Ti (3.13 Å) bonds per nm², for the two new faces together."]}, "run_times": {"this_property": ["The learned potential PET-OMat, first guess at the structure, which DFT may not use (12 atoms): 12 s on 4 vCPUs (AMD EPYC).", "The learned potential PET-OMat, screening and relaxations of candidate slabs, 3 runs (at most 112 atoms): from 37 s (1 face) to 3.3 min (17 faces) on 16 vCPUs (AMD EPYC), summing to 4.8 min.", "r²SCAN relaxation in a fixed cell, 2 runs (60 atoms, cell with vacuum): 57 s (24 k-points, 7 steps) and 73 s (30 k-points, 6 steps) on 16 vCPUs (AMD EPYC).", "r²SCAN single point, 3 runs: from 19 s (12 atoms, 1,620 k-points) to 62 s (60 atoms, 56 k-points, cell with vacuum) on 16 vCPUs (AMD EPYC), summing to 1.9 min.", "r²SCAN single point (60 atoms, 54 k-points, cell with vacuum): 4 s on one H100 GPU.", "r²SCAN relaxation in a fixed cell (36 atoms, 49 k-points, cell with vacuum, 5 steps): 32 s on 16 vCPUs (AMD EPYC).", "r²SCAN single point, 2 runs: 26 s (12 atoms, 1,400 k-points) and 38 s (36 atoms, 100 k-points, cell with vacuum) on 16 vCPUs (AMD EPYC).", "Together these used 2.8 vCPU-hours and 4 s of an H100.", "These runs were for 3 cuts of its faces together."]}}